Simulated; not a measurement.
{"formula": "Bi3AlO6", "space_group": "Cmc2_1", "property": "large polarons", "method": {"name": "r²SCAN, by Fröhlich's model and Feynman's solution of it, from the band masses, the Born charges and the vibrations at Γ", "program": "dft", "known_error": "In our tests on six simple semiconductors and halides, the electrons' coupling lay within 20% of the value that follows from measurements in five (listed by Devreese, arXiv:cond-mat/0004497) and was half of it in CuCl (whose measured phonon we took from memory), and holes, edges of d or f bands and compounds of Pb, Bi or Po weren't tested."}, "notes": ["The values leave out spin–orbit coupling.", "The remaining notes are on the crystal's structure and ground state.", "With spin–orbit coupling a gap in r²SCAN is usually too narrow, so it needn't be nearer the real one than the gap without."], "caution": "Some of these results are doubtful; see the notes after them.", "structure": {"cell": {"a": 9.379, "b": 11.699, "c": 5.453}, "sites": [["Bi", "4a", 0, 0.1037, 0], ["Bi", "8b", 0.1919, 0.3851, -0.0128], ["Al", "4a", 0, 0.3031, 0.5456], ["O", "4a", 0, 0.2757, 0.2301], ["O", "4a", 0, 0.4387, 0.6906], ["O", "8b", 0.1574, 0.246, 0.6874], ["O", "8b", 0.1538, 0.028, 0.2507]], "relaxed_in": "r²SCAN", "starting_structure": "a calculated one from the Alexandria database"}, "values": {"electron_frohlich_coupling": null, "electron_polaron_binding_meV": null, "electron_polaron_mass_m_e": null, "hole_frohlich_coupling": null, "hole_polaron_binding_meV": null, "hole_polaron_mass_m_e": null, "mean_longitudinal_polar_phonon_meV": null}, "ground_state": {"method": "r²SCAN", "program": "dft", "energy_above_hull_meV_per_atom": 85, "magnetic_order": "none"}, "notes_on_the_results": {"notes": ["A vibration at Γ is imaginary, at 121i cm⁻¹, so the crystal would distort. That vibration's kinetic energy is 79% O and 17% Bi. The model can't be solved with that vibration. ε∞, which doesn't depend on the vibrations, is 5.56.", "The remaining notes are on the crystal's structure and ground state.", "Without spin–orbit coupling, a wide gap in r²SCAN of an oxide of Bi is typically within about 10% of the measured edge of absorption."]}, "run_times": {"this_property": ["r²SCAN DFPT Γ-point phonons, permittivity and Born charges with their ground state (20 atoms, 32 k-points, further k-points of its own for the field's response): 60 s on 16 vCPUs (AMD EPYC).", "r²SCAN single point with band energies, 2 runs (20 atoms, 32 k-points): 18 s (bands at 56 k-points) and 37 s (bands at 204 k-points) on 16 vCPUs (AMD EPYC).", "r²SCAN single point with band energies, 4 runs (20 atoms, 32 k-points): from 14 s (bands at 1 k-point) to 21 s (bands at 8 k-points) on 4 vCPUs (AMD EPYC), summing to 74 s.", "Together these used 36 vCPU-minutes."]}}